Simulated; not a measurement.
{"formula": "SrHf4N6", "space_group": "Cmcm", "property": "Bader charges", "method": {"name": "r²SCAN, with Bader's analysis of the density", "program": "our DFT code", "known_error": "In our tests on over 100 crystals, our DFT code's and VASP's mean charges of an element differed by 0.01 e in the median, and by about 0.3 e at most, in perchlorates, where our DFT code's match a calculation with all the electrons."}, "notes": ["Sites are numbered by element in the order of the structure's list, and are given only where an element's atoms differ by 0.05 e or more.", "A Bader charge is not an oxidation state: in a salt it's usually smaller, and in an alloy it also counts how the atoms share the space.", "Our own script averages the atoms' charges, and gives any maximum of the density on a bond between two like atoms of a non-metal or metalloid to those atoms.", "The values leave out spin–orbit coupling."], "values": {"mean_charges_e": {"Sr": 1.48, "Hf": 2.36, "N": -1.82}, "charges_of_unlike_sites_e": {"N1": -1.88, "N2": -1.73, "N3": -1.88, "N4": -1.77}, "mean_basin_volumes_Å3": {"Sr": 15.4, "Hf": 10.8, "N": 14.2}}, "structure": {"cell": {"a": 3.204, "b": 10.674, "c": 16.805}, "sites": [["Sr", "4c", 0, 0.1514, 0.25], ["Hf", "8f", 0, 0.1025, 0.6387], ["Hf", "8f", 0, 0.3687, 0.547], ["N", "4a", 0, 0, 0], ["N", "4c", 0, 0.8301, 0.25], ["N", "8f", 0, 0.2646, 0.0789], ["N", "8f", 0, 0.4742, 0.6491]], "relaxed_in": "r²SCAN", "starting_structure": "a calculated one from the Alexandria database"}, "ground_state": {"method": "r²SCAN", "program": "our DFT code", "energy_above_hull_meV_per_atom": 0, "magnetic_order": "none"}, "notes_on_the_results": {"notes": ["The remaining notes are on the crystal's structure and ground state.", "At its size, the gap in r²SCAN is typically 20 to 40% too narrow, by our tests, and can be under half the real one."]}, "run_times": {"this_property": ["Our DFT code, r²SCAN single point with Bader charges (22 atoms, 160 k-points): 23 s on 16 vCPUs (AMD EPYC)."]}}